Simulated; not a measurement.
{"formula": "NiSn(SO4)2", "space_group": "C2/m", "property": "surface energy and band edges", "of": {"face": "(1 0 0)", "terminations": ["half a plane of NiSn, with 2 O at 0.19 Å beneath it as cut", "half a plane of NiSn, with 2 O at 0.19 Å beneath it as cut"]}, "method": {"name": "r²SCAN+U (U = 2.4 eV on Ni) on a slab", "program": "dft"}, "notes": ["The cut leaves half of one plane on each side, and a face that ends in a whole plane can have very different values.", "The cut breaks 7.9 Ni–O (2.01 to 2.08 Å) and 7.9 Sn–O (2.55 to 2.56 Å) bonds per nm², for the two new faces together.", "The slab's two sides end in the same planes, but their atoms may lie differently, so its energy and stress are their means, and any pair of numbers has one for each.", "With a U, the d or f electrons at a face may have several states, and no other was sought.", "The slab is bare and stoichiometric. A learned potential (PET-OMat) chose its cut and starting positions, from which r²SCAN+U relaxed it, with its middle held.", "The values leave out spin–orbit coupling.", "The remaining notes are on the crystal's structure and ground state.", "In our tests on oxides of divalent Mn or Ni, the gap in r²SCAN with a U was mostly too narrow, by up to 1.8 eV.", "r²SCAN+U can choose the wrong magnetic order, or give one to a crystal that really has none."], "caution": "Some of these results are doubtful; see the notes after them.", "structure": {"cell": {"a": 8.059, "b": 5.218, "c": 7.318, "beta": 93.63}, "sites": [["Ni", "2a", 0, 0, 0], ["Sn", "2c", 0, 0, 0.5], ["S", "4i", 0.3684, 0, 0.2169], ["O", "4i", 0.246, 0, 0.0626], ["O", "4i", 0.2982, 0, 0.3986], ["O", "8j", 0.0235, 0.2671, 0.7923]], "relaxed_in": "r²SCAN+U (U = 2.4 eV on Ni)", "starting_structure": "a calculated one from the Alexandria database", "slab": {"atoms": 120, "thickness_A": 20.1, "surface_cell": {"a": 7.32, "b": 10.44, "gamma": 90.0}}}, "values": {"mean_surface_energy_J_per_m2": null, "ionisation_energy_eV": null, "electron_affinity_eV": null}, "ground_state": {"method": "r²SCAN+U", "program": "dft", "energy_above_hull_meV_per_atom": 47, "magnetic_order": "antiferromagnetic"}, "notes_on_the_results": {"notes": ["More than 3.5 Å below the face, neighbouring atoms move 0.6 Å against each other as the slab relaxes, so it may no longer be a piece of this crystal. So its figures are unreliable, and none is given as a value."], "on_the_method": {"known_error": "None applies, since it gives no value."}}, "run_times": {"this_property": ["The learned potential PET-OMat, first guess at the structure, which DFT may not use (24 atoms): 12 s on 4 vCPUs (AMD EPYC).", "The learned potential PET-OMat, screening and relaxations of candidate slabs, 4 runs: from 1.7 min (at most 96 atoms, 1 face) to 14 min (at most 96 atoms, 12 faces) on 16 vCPUs, summing to 28 min.", "r²SCAN+U relaxation in a fixed cell, 7 runs (spin-polarised, cell with vacuum): from 81 s (48 atoms, 8 k-points, 6 steps) to 13 min (120 atoms, 6 k-points, 11 steps) on 16 vCPUs (Intel Xeon), summing to 27 min.", "r²SCAN+U single point, 12 runs (spin-polarised): from 11 s (24 atoms, 45 k-points) to 4.0 min (120 atoms, 6 k-points, cell with vacuum) on 16 vCPUs, summing to 16 min.", "r²SCAN+U single point with band energies, 4 runs (spin-polarised): from 13 s (24 atoms, 30 k-points, bands at 1 k-point) to 7.2 min (120 atoms, 6 k-points, bands at 17 k-points, cell with vacuum) on 16 vCPUs (Intel Xeon), summing to 18 min.", "r²SCAN+U single point with band energies (24 atoms, 18 k-points, bands at 1 k-point, spin-polarised): 17 s on 4 vCPUs (Intel Xeon).", "HSE06 single point with band energies (24 atoms, 18 k-points, bands at 6 k-points, spin-polarised): 36 s on 16 vCPUs (Intel Xeon).", "HSE06 single point, 2 runs (spin-polarised, cell with vacuum): 2.9 min (48 atoms, 6 k-points) and 6.7 min (72 atoms, 4 k-points) on 16 vCPUs (Intel Xeon).", "Together these used 27 vCPU-hours.", "These runs were for 4 cuts of its faces together."]}}